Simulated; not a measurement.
{"formula": "MoOF", "space_group": "C2/m", "property": "a calculation that gave no result", "of": {"calculation": "magnetocrystalline anisotropy", "settings": {"functional": "r2SCAN", "self-consistent": false}}, "method": {"name": "magnetocrystalline anisotropy, for the crystal as relaxed in r²SCAN+U+rVV10 (U = 2.7 eV on Mo)", "program": "our DFT code"}, "notes": ["The remaining notes are on the crystal's structure and ground state.", "In r²SCAN+U, our DFT code puts Mo₂O₃, of which our lists have no measured sample, 0.2 eV per Mo below a mixture of Mo and MoO₂, with the metal at its fitted energy. VASP, whose U acts on other orbitals, puts it 0.1 eV above. So the energy of a reaction in which trivalent Mo changes its valence is unsure by a few tenths of an eV per Mo, which can bear on the energy above the hull.", "r²SCAN+U+rVV10 can choose the wrong magnetic order, or give one to a crystal that really has none."], "caution": "The crystal's structure or ground state is in some doubt; see the notes after the results.", "structure": {"cell": {"a": 9.784, "b": 3.331, "c": 5.854, "beta": 127.28}, "sites": [["Mo", "4i", 0.24, 0, 0.2589], ["O", "4i", 0.365, 0, 0.6938], ["F", "4i", 0.1368, 0, 0.7994]], "relaxed_in": "r²SCAN+U+rVV10 (U = 2.7 eV on Mo)", "starting_structure": "a calculated one from the Alexandria database"}, "ground_state": {"method": "r²SCAN+U+rVV10", "program": "our DFT code", "energy_above_hull_meV_per_atom": 194, "magnetic_order": "antiferromagnetic"}, "notes_on_the_results": {"notes": ["The anisotropy is not settled, since second variation couldn't be solved, and self-consistent runs alone aren't made for an order of so low a symmetry. The finest k-mesh has 72 points, with a smearing of 0.05 eV.", "The remaining notes are on the crystal's structure and ground state.", "Another structure of this formula, one built by analogy with a form of CrOF, in space group P2_1/c, lies 122 meV per atom below the crystal.", "A U works against bonds between atoms of Mo or W, and favours moments in their place. In this crystal, atoms of Mo or W have moments, and their polyhedra share edges or faces. Not all such neighbours really bond. But if these do, their moments, their couplings and the gap may be false, and a form with shorter bonds may be more stable. An oxide may also seem much more stable than it is: of 36 with such moments, the U lowered the energy above the hull in 28, and by over 100 meV per atom in 11.", "The gap in r²SCAN+U+rVV10 may be too narrow, but a U on Mo or W can also open a gap in a crystal that is really a metal."]}, "run_times": {"this_calculation": ["Our DFT code, r²SCAN single point with force-theorem magnetic anisotropy, stopped by an error (12 atoms, 72 k-points, spin-polarised): 14 s on 16 vCPUs (Intel Xeon).", "Our DFT code, r²SCAN single point (12 atoms, 72 k-points, spin-polarised): 22 s on 4 vCPUs (AMD EPYC).", "pymatgen, Ewald sums of magnetic dipoles: 1 s on 4 vCPUs (Intel Xeon).", "Together these used 5.3 vCPU-minutes."]}}